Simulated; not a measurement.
{"molecule": "OsH3", "what": "The cross section and rate for the ionisation of osmium trihydride by electrons, with its polarisability, in the gas", "formula": "H3Os", "about": "Each species is calculated as one molecule in vacuum, in its lowest form found. Molecules are chosen to fill series, and some have never been made.", "series": ["The ions of MH3, in the gas", "The ions of OsX3, in the gas", "The ions of OsHₙ, in the gas"], "method": {"structure": "The lowest form found of the neutral, a doublet, from starts that the learned potential OrbMol-v2 proposed. It was relaxed in ωB97X-D3(BJ), in PySCF.", "cross_section": "The binary-encounter-Bethe (BEB) model of Kim and Rudd (Phys. Rev. A 50, 3954), a formula with no fitted constant, on the binding and kinetic energies of Hartree–Fock orbitals from PySCF 2.15.1. Those are in def2-TZVP. The level with the largest share (100%) of the orbital that ωB97X-D3(BJ)'s ion lacks is moved to ωB97M-V's vertical ionisation energy, as is any that lies above that, and the others keep Hartree–Fock's energies, which are often too deep. The rates depend strongly on those levels, so they're rougher than the peak. It's the total over all the ions that a collision gives, but leaves out excitation followed by autoionisation. Orbitals of like energies are listed together. Atoms beyond Ne have that basis uncontracted, and SBKJC core potentials, after Huo and Kim (Chem. Phys. Lett. 319, 576). Ionisation from those cores is left out.", "on_G₀W₀'s_levels": "The same sum, on ωB97X-D3(BJ)'s orbitals in that basis, with their binding energies from PySCF's G₀W₀ (density-fitted, by analytic continuation), and with no level moved. Each estimates a band of the photoelectron spectrum, without spin–orbit coupling, though beyond about 20 eV a real band often breaks up into satellites. Levels that DFT puts deeper than 40 eV only keep DFT's energies, and are marked so. A level's make-up is Löwdin's, in the free atoms' orbitals. Each spin has levels of its own, which only roughly stand for the ion's multiplets.", "dipole_and_polarisability": "ωB97M-V without its VV10 term, in PySCF, with all electrons in x2c-TZVPPall and diffuse functions. The polarisability is the electronic part alone, from the dipole in small static fields."}, "checks_against_measurements": ["On 1 measured peak cross section of a transition metal's compound, BEB on Hartree–Fock's levels is off by 0.30 Å² (2.0%), but that is too few to judge. BEB on G₀W₀'s levels is off by 9.7%.", "The rates, and the cross sections away from the peak, aren't checked.", "On 23 measured first photoelectron bands of transition metals' compounds (mostly closed shells), G₀W₀ is off by a mean of 0.25 eV (2.6%) and at most 0.7 eV, which passes the limit of 5% that was set beforehand. Their deeper levels aren't checked.", "On 16 measured polarisabilities (of hydrides, halides, three metallocenes and OsO4), ωB97M-V is off by a mean of 0.31 Å³ (3.6%), which passes the limit of 6% that was set beforehand, as do its trends. It had no case like this one, so this counts as unchecked."], "vertical_ionisation_energy_eV": {"ωB97M-V": 8.69, "PBE0-D3(BJ)": 8.66, "r²SCAN-D4": 8.71, "B2GP-PLYP-D3(BJ)": 8.7, "CCSD(T)": 8.68}, "Hartree–Fock_orbitals_[binding_eV,kinetic_eV,electrons]": [[10.0, 52.0, 2, "moved to the ionisation energy"], [10.7, 52.9, 2], [11.3, 44.6, 1], [12.6, 27.7, 2], [12.8, 31.2, 2], [13.2, 22.9, 1], [13.3, 16.6, 1], [60.7, 56.4, 3], [62.7, 55.9, 3], [106.6, 42.5, 2]], "BEB_cross_section_Å²": {"10 eV": 0.177, "12 eV": 0.582, "15 eV": 1.81, "20 eV": 3.82, "30 eV": 6.15, "50 eV": 7.65, "70 eV": 7.81, "100 eV": 7.46, "200 eV": 5.83, "500 eV": 3.4, "1000 eV": 2.06}, "its_peak": {"eV": 66, "Å²": 7.82}, "BEB_rate_coefficient_for_Maxwellian_electrons_m³_per_s": {"kT = 2 eV": {"value": 3.3e-16, "with_the_methods'_highest_and_lowest_ionisation_energies": [3.3e-16, 3.4e-16]}, "kT = 3 eV": {"value": 2.4e-15, "with_the_methods'_highest_and_lowest_ionisation_energies": [2.4e-15, 2.4e-15]}, "kT = 5 eV": {"value": 1.4e-14, "with_the_methods'_highest_and_lowest_ionisation_energies": [1.4e-14, 1.4e-14]}, "kT = 10 eV": {"value": 6.4e-14, "with_the_methods'_highest_and_lowest_ionisation_energies": [6.4e-14, 6.4e-14]}}, "on_G₀W₀'s_levels": {"G₀W₀_levels_[binding_eV,kinetic_eV,electrons,make-up]": [[8.3, 50.4, 2, "100% Os 5d"], [8.8, 50.9, 2, "100% Os 5d"], [9.5, 47.8, 1, "88% Os 5d"], [12.1, 31.6, 4, "51% H 1s, 48% Os 5d"], [12.8, 17.6, 2, "58% H 1s, 34% Os 6s"], [55.0, 56.5, 5, "99% Os 5p", "DFT's"], [55.8, 56.3, 1, "99% Os 5p", "DFT's"], [95.7, 43.4, 2, "98% Os 5s", "DFT's"]], "BEB_cross_section_Å²": {"10 eV": 0.433, "12 eV": 1.12, "15 eV": 2.7, "20 eV": 4.92, "30 eV": 7.38, "50 eV": 8.86, "70 eV": 8.96, "100 eV": 8.48, "200 eV": 6.56, "500 eV": 3.79, "1000 eV": 2.29}, "its_peak": {"eV": 63, "Å²": 8.98}, "BEB_rate_coefficient_for_Maxwellian_electrons_m³_per_s": {"kT = 2 eV": 5.9e-16, "kT = 3 eV": 3.7e-15, "kT = 5 eV": 1.9e-14, "kT = 10 eV": 8e-14}, "agreement": "Its first level, at 8.34 eV, is 3% below ωB97M-V's vertical ionisation energy without its spin–orbit shift. Its peak is 15% above that on Hartree–Fock's levels, and its rate at kT = 3 eV is 55% above theirs."}, "in_ωB97M-V": {"dipole_moment_D": 1.96, "mean_polarisability_Å³": 6.4}, "atoms_in_ωB97X-D3(BJ)_Å": "Os 0.000 0.000 0.000; H 0.276 -1.514 -0.388; H -1.492 0.252 -0.476; H 0.876 0.827 -1.033", "run_times": ["ωB97X-D3(BJ) relaxations of a neutral species, with its vibrations, and its single points in four functionals and with spin–orbit coupling, and its ions at that structure, its Hartree–Fock orbitals and its dipole in small fields, in PySCF (4 atoms): 263 s on 4 vCPUs (AMD EPYC).", "ωB97X-D3(BJ) single points of a neutral and its cation, with the neutral's Hartree–Fock orbitals and G0W0 levels, in PySCF (4 atoms): 12 s on 4 vCPUs (AMD EPYC)."]}